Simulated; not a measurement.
{"material": "ZrNI on MoSi₂N₄", "family": "stacked monolayers of unlike semiconductors", "design": {"first": "MoSi2N4", "second": "ZrNI"}, "what": "The band offsets of one monolayer on another. The barrier for an electron is the second sheet's conduction edge less the first's, and for a hole the first's valence edge less the second's. Where a sheet's two faces are of different elements, the one named last faces the other sheet. A polar sheet's free structure may be given either way up. No sheet's stability was tested. Structures are Cartesian, in Å.", "method": "Each free sheet is relaxed in r²SCAN+rVV10 within its structure type, after a rough relaxation in PBEsol. Its band edges against the vacuum are HSE06's, with r²SCAN's shift by spin–orbit coupling. A slightly strained common cell, relaxed in r²SCAN+rVV10, adds the dipole that joining makes. It stands for a twisted or incommensurate stack, on which the spacing and binding depend. The sheets' mixing of states and screening of each other are left out, as are excitons, and an alloy is one ordered cell. All is in VASP, without spin polarisation.", "check_against_measurements": {"summary": "No barrier for electrons was scored against a measurement in this family. Five between dichalcogenides of Mo, W or Pt were missed by 0.07 eV on average (Baranowski 2017, Li 2021, Catanzaro 2023, Zhao 2024, Zhang 2025). The one that was found for another sheet, from MoS₂ into BN, is converted from two measurements for holes that disagree (Xing 2020, Huberich 2026), and the calculation is 1.3 eV under their mean. The barrier for holes failed its check, mostly through doubtful measurements that it missed by up to 2.8 eV, as from WSe₂ into SnS₂ (Zribi 2019). It was 0.4 to 0.5 eV too small into BN from three dichalcogenides (Ulstrup 2019, Sushko 2020, Magorrian 2022), and 0.4 too large from MoSe₂ into PbI₂ (Xiao 2020). From WS₂ into GaS it is 0.97 eV, against 0.58 for stoichiometric GaS and 0.92 for a sulphur-poor film (Lu 2021). The least change below is a guess from those misses. No binding energy was checked.", "properties": {"barrier for electrons": {"bar": "unchecked", "least_change_taken_as_resolved": "0.6 eV"}}, "failed": {"barrier for holes": "an error in a change of 1.12 eV, against a bar of 0.35 and 1.07 for predicting no change, mostly through three doubtful measurements among nine"}}, "first": {"name": "MoSi2N4", "formula": "MoSi2N4", "structure_type": "seven planes, like MoSi₂N₄", "edges_against_the_facing_vacuum_eV": {"r2SCAN": {"valence": -5.444, "conduction": -3.516}, "HSE06": {"valence": -5.892, "conduction": -3.493}, "HSE06_with_spin_orbit_shift": {"valence": -5.893, "conduction": -3.497}}, "edges_in_this_cell's_zone": ["Γ", "K"], "gap_eV": 2.396, "least_direct_gap_eV": 2.538, "vacuum_rise_from_far_to_facing_side_eV": -0.0, "before_relaxing": {"symbols": ["N", "Si", "N", "Mo", "N", "Si", "N"], "cell": [[2.9484, 0.0, 0.0], [-1.4742, 2.553389, 0.0], [0.0, 0.0, 21.283563]], "positions": [[1.4742, 0.85113, 7.0], [0.0, 1.70226, 7.643982], [0.0, 1.70226, 9.463982], [0.0, 0.0, 10.641782], [0.0, 1.70226, 11.819581], [0.0, 1.70226, 13.639581], [1.4742, 0.85113, 14.283563]]}, "relaxed": {"symbols": ["N", "Si", "N", "Mo", "N", "Si", "N"], "cell": [[2.891217, 0.0, 0.0], [-1.445609, 2.503867, 0.0], [0.0, 0.0, 20.957404]], "positions": [[1.445609, 0.834622, 7.0], [0.0, 1.669245, 7.495911], [0.0, 1.669245, 9.231317], [0.0, -0.0, 10.478702], [0.0, 1.669245, 11.726088], [0.0, 1.669245, 13.461494], [1.445609, 0.834622, 13.957404]]}}, "second": {"name": "ZrNI", "formula": "ZrNI", "structure_type": "like β-ZrNCl", "edges_against_the_facing_vacuum_eV": {"r2SCAN": {"valence": -5.432, "conduction": -4.397}, "HSE06": {"valence": -5.728, "conduction": -4.191}, "HSE06_with_spin_orbit_shift": {"valence": -5.343, "conduction": -4.175}}, "edges_in_this_cell's_zone": ["Γ", "K"], "gap_eV": 1.168, "least_direct_gap_eV": 2.398, "vacuum_rise_from_far_to_facing_side_eV": -0.0, "before_relaxing": {"symbols": ["I", "Zr", "N", "N", "Zr", "I"], "cell": [[3.62, 0.0, 0.0], [-1.81, 3.135012, 0.0], [0.0, 0.0, 21.206068]], "positions": [[1.81, 1.045004, 7.0], [0.0, 0.0, 9.303034], [-0.0, 2.090008, 9.753034], [0.0, 0.0, 11.453034], [-0.0, 2.090008, 11.903034], [1.81, 1.045004, 14.206068]]}, "relaxed": {"symbols": ["I", "Zr", "N", "N", "Zr", "I"], "cell": [[3.727446, 0.0, 0.0], [-1.863723, 3.228063, 0.0], [0.0, 0.0, 20.955264]], "positions": [[1.863723, 1.076021, 7.0], [0.0, -0.0, 9.203664], [0.0, 2.152042, 9.609057], [0.0, -0.0, 11.346207], [0.0, 2.152042, 11.7516], [1.863723, 1.076021, 13.955264]]}}, "alignment": "type I, with both carriers lowest in ZrNI", "barriers_from_first_into_second_eV": {"electron": -0.601, "hole": -0.627}, "stack": {"principal_strains": [[-0.0126, -0.0126], [0.0131, 0.0131]], "spacing_A": 3.484, "rigid_binding_meV_per_A2": 17.64, "rise_of_second_sheet_by_the_dipole_eV": 0.077, "before_relaxing": {"symbols": ["N", "Si", "N", "Mo", "N", "Si", "N", "N", "Si", "N", "Mo", "N", "Si", "N", "N", "Si", "N", "Mo", "N", "Si", "N", "N", "Si", "N", "Mo", "N", "Si", "N", "N", "Si", "N", "Mo", "N", "Si", "N", "N", "Si", "N", "Mo", "N", "Si", "N", "N", "Si", "N", "Mo", "N", "Si", "N", "I", "Zr", "N", "N", "Zr", "I", "I", "Zr", "N", "N", "Zr", "I", "I", "Zr", "N", "N", "Zr", "I", "I", "Zr", "N", "N", "Zr", "I"], "cell": [[7.552792, 0.0, 0.0], [-3.776396, 6.540911, 0.0], [0.0, 0.0, 31.242668]], "positions": [[3.776397, 2.180304, 7.0], [3.236911, 0.622944, 7.495911], [3.236911, 0.622944, 9.231317], [4.855367, 0.934416, 10.478702], [3.236911, 0.622944, 11.726088], [3.236911, 0.622944, 13.461494], [3.776397, 2.180304, 13.957404], [3.236912, 4.983552, 7.0], [2.697426, 3.426192, 7.495911], [2.697426, 3.426192, 9.231317], [4.315882, 3.737663, 10.478702], [2.697426, 3.426192, 11.726088], [2.697426, 3.426192, 13.461494], [3.236912, 4.983552, 13.957404], [1.078971, 3.11472, 7.0], [0.539485, 1.55736, 7.495911], [0.539485, 1.55736, 9.231317], [2.157941, 1.868832, 10.478702], [0.539485, 1.55736, 11.726088], [0.539485, 1.55736, 13.461494], [1.078971, 3.11472, 13.957404], [6.473822, 1.245888, 7.0], [2.157941, 6.229439, 7.495911], [2.157941, 6.229439, 9.231317], [0.0, 0.0, 10.478702], [2.157941, 6.229439, 11.726088], [2.157941, 6.229439, 13.461494], [6.473822, 1.245888, 13.957404], [0.539486, 5.917968, 7.0], [-0.0, 4.360607, 7.495911], [-0.0, 4.360607, 9.231317], [1.618456, 4.672079, 10.478702], [-0.0, 4.360607, 11.726088], [-0.0, 4.360607, 13.461494], [0.539486, 5.917968, 13.957404], [-1.618455, 4.049136, 7.0], [5.394851, 2.491776, 7.495911], [5.394851, 2.491776, 9.231317], [-0.539485, 2.803247, 10.478702], [5.394851, 2.491776, 11.726088], [5.394851, 2.491776, 13.461494], [-1.618455, 4.049136, 13.957404], [1.618456, 0.311473, 7.0], [-2.697426, 5.295023, 7.495911], [-2.697426, 5.295023, 9.231317], [-1.07897, 5.606495, 10.478702], [-2.697426, 5.295023, 11.726088], [-2.697426, 5.295023, 13.461494], [1.618456, 0.311473, 13.957404], [5.974594, 1.260152, 24.242668], [-1.578198, 3.440455, 22.039004], [0.31, 2.350304, 21.633611], [-1.578198, 3.440455, 19.896461], [0.31, 2.350304, 19.491068], [5.974594, 1.260152, 17.287404], [2.198198, 1.260152, 24.242668], [2.198198, 3.440455, 22.039004], [4.086396, 2.350304, 21.633611], [2.198198, 3.440455, 19.896461], [4.086396, 2.350304, 19.491068], [2.198198, 1.260152, 17.287404], [4.086396, 4.530607, 24.242668], [0.31, 0.17, 22.039004], [-1.578198, 5.620759, 21.633611], [0.31, 0.17, 19.896461], [-1.578198, 5.620759, 19.491068], [4.086396, 4.530607, 17.287404], [0.31, 4.530607, 24.242668], [4.086396, 0.17, 22.039004], [2.198198, 5.620759, 21.633611], [4.086396, 0.17, 19.896461], [2.198198, 5.620759, 19.491068], [0.31, 4.530607, 17.287404]]}, "relaxed": {"symbols": ["N", "Si", "N", "Mo", "N", "Si", "N", "N", "Si", "N", "Mo", "N", "Si", "N", "N", "Si", "N", "Mo", "N", "Si", "N", "N", "Si", "N", "Mo", "N", "Si", "N", "N", "Si", "N", "Mo", "N", "Si", "N", "N", "Si", "N", "Mo", "N", "Si", "N", "N", "Si", "N", "Mo", "N", "Si", "N", "I", "Zr", "N", "N", "Zr", "I", "I", "Zr", "N", "N", "Zr", "I", "I", "Zr", "N", "N", "Zr", "I", "I", "Zr", "N", "N", "Zr", "I"], "cell": [[7.552792, 0.0, 0.0], [-3.776396, 6.540911, 0.0], [0.0, 0.0, 31.386265]], "positions": [[3.776359, 2.180213, 7.000621], [3.236317, 0.622611, 7.510536], [3.237158, 0.622587, 9.242592], [4.855256, 0.934705, 10.499453], [3.237093, 0.623682, 11.757938], [3.237465, 0.623601, 13.490471], [3.777179, 2.180876, 14.001128], [3.23729, 4.983525, 7.000606], [2.6975, 3.426817, 7.510526], [2.697122, 3.426138, 9.242504], [4.315703, 3.73763, 10.499463], [2.697406, 3.425417, 11.757757], [2.697216, 3.425508, 13.490151], [3.234497, 4.984976, 13.992852], [1.078961, 3.114688, 7.0], [0.539375, 1.557005, 7.510313], [0.539426, 1.557073, 9.243226], [2.15828, 1.868829, 10.499289], [0.540922, 1.557503, 11.755202], [0.540609, 1.556753, 13.485467], [1.079121, 3.113302, 13.999411], [6.473773, 1.245495, 7.000617], [2.158118, 6.229537, 7.510314], [2.158226, 6.229515, 9.243153], [0.000154, -6.7e-05, 10.499654], [2.15734, 6.229408, 11.754735], [2.157602, 6.229997, 13.484627], [6.475924, 1.245959, 13.986956], [0.539516, 5.917851, 7.000075], [8e-06, 4.360629, 7.50952], [-6.7e-05, 4.360635, 9.243449], [1.618421, 4.671673, 10.499986], [0.000244, 4.360692, 11.758579], [4.2e-05, 4.360624, 13.491103], [0.540337, 5.919568, 13.998136], [-1.618428, 4.049053, 7.000027], [5.395397, 2.491316, 7.510513], [5.395018, 2.492124, 9.242512], [-0.539615, 2.803497, 10.500172], [5.394144, 2.492682, 11.757043], [5.394599, 2.49277, 13.488943], [-1.618407, 4.049236, 14.000701], [1.618169, 0.311618, 7.000711], [-2.697643, 5.29526, 7.510372], [-2.697559, 5.295192, 9.243279], [-1.078695, 5.606642, 10.500563], [-2.697571, 5.294239, 11.756659], [-2.698116, 5.294479, 13.487431], [1.617269, 0.309274, 13.994609], [5.97432, 1.259947, 24.386209], [-1.577856, 3.440593, 22.192126], [0.309903, 2.350358, 21.794555], [-1.577541, 3.440415, 20.070789], [0.31019, 2.350687, 19.673296], [5.970549, 1.260207, 17.482738], [2.197853, 1.25994, 24.386265], [2.198606, 3.440653, 22.19162], [4.086024, 2.35044, 21.794496], [2.197785, 3.441024, 20.069887], [4.087184, 2.350157, 19.67289], [2.200052, 1.262655, 17.479537], [4.086023, 4.530448, 24.386221], [0.310436, 0.170032, 22.191814], [-1.578884, 5.621009, 21.794553], [0.309822, 0.169853, 20.069318], [-1.578077, 5.620413, 19.672952], [4.089005, 4.529341, 17.480423], [0.309705, 4.530444, 24.386213], [4.086457, 0.170035, 22.191992], [2.198019, 5.621212, 21.794438], [4.085679, 0.169136, 20.070298], [2.198256, 5.621206, 19.673442], [0.309114, 4.528746, 17.479428]]}}, "run_times": ["r²SCAN+rVV10 relaxation of a free sheet in VASP, on 11×11 k-points (7 atoms): 274 s on 16 vCPUs (AMD EPYC).", "r²SCAN and HSE06 bands of a free sheet in VASP, on 18×18 k-points (7 atoms): 652 s on 16 vCPUs (AMD EPYC).", "r²SCAN bands of a free sheet with spin–orbit coupling in VASP, on 36×36 k-points (7 atoms): 865 s on 16 vCPUs (AMD EPYC).", "r²SCAN+rVV10 relaxation of a free sheet in VASP, on 9×9 k-points (6 atoms): 434 s on 16 vCPUs (AMD EPYC).", "r²SCAN and HSE06 bands of a free sheet in VASP, on 12×12 k-points (6 atoms): 520 s on 16 vCPUs (AMD EPYC).", "r²SCAN bands of a free sheet with spin–orbit coupling in VASP, on 24×24 k-points (6 atoms): 272 s on 16 vCPUs (Intel Xeon).", "r²SCAN+rVV10 search for the stack's spacing in VASP, on 3×3 k-points (73 atoms): 2,065 s on 16 vCPUs (AMD EPYC).", "r²SCAN+rVV10 relaxation of the stack in VASP, on 3×3 k-points (73 atoms): 1,654 s on 16 vCPUs (AMD EPYC).", "r²SCAN+rVV10 energy and dipole of the stack in VASP, on 3×3 k-points (73 atoms): 571 s on 16 vCPUs (AMD EPYC).", "r²SCAN+rVV10 energy and dipole of the stack's lower sheet in VASP, on 3×3 k-points (49 atoms): 481 s on 16 vCPUs (AMD EPYC).", "r²SCAN+rVV10 energy and dipole of the stack's upper sheet in VASP, on 3×3 k-points (24 atoms): 317 s on 16 vCPUs (Intel Xeon)."]}